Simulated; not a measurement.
{"formula": "Mo4O4(PO4)5", "space_group": "Cc", "property": "band gap", "method": {"name": "HSE06, without phonons or spin–orbit coupling", "program": "dft", "known_error": "In our one test on a magnet of a 4d or 5d metal HSE06's gap was about 2 eV wider than the measured one, and in 44 magnetic insulators of 3d metals it missed by 0.7 eV on average."}, "notes": ["Those differ slightly, which adds to the error of any difference between the runs, and can by itself fail a check.", "An atomic sphere holds only a third to three quarters of a 4d or 5d ion's spin.", "Coordinates of k are in the reciprocal axes of the conventional cell.", "The remaining notes are on the crystal's structure and ground state.", "The gap in r²SCAN+U may be too narrow, but a U on Mo or W can also open a gap in a crystal that is really a metal.", "r²SCAN+U can choose the wrong magnetic order, or give one to a crystal that really has none.", "A U can give moments to a compound with one d electron that really has none, as it does the metal SrVO₃, and VO₂, whose ions really pair."], "caution": "Some of these results are doubtful; see the notes after them.", "values": {"band_gap_eV": 1.43, "gap_type": "direct", "valence_top_at": "zone-boundary point k = (0.5, 0.5, 0)", "conduction_bottom_at": "zone-boundary point k = (0.5, 0.5, 0)", "least_direct_gap_eV": 1.43, "sizes_of_the_largest_moments_within_atomic_spheres_μB": {"Mo": 0.41}}, "structure": {"cell": {"a": 17.475, "b": 8.352, "c": 15.016, "beta": 119.52}, "sites": [["Mo", "4a", 0, 0.1854, 0], ["Mo", "4a", 0.0597, 0.3045, 0.3285], ["Mo", "4a", 0.2611, 0.3054, 0.8045], ["Mo", "4a", 0.3165, 0.1917, 0.1299], ["P", "4a", 0.1456, 0.3251, 0.9171], ["P", "4a", 0.1588, 0.0988, 0.5653], ["P", "4a", 0.1723, 0.3287, 0.2149], ["P", "4a", 0.4054, 0.0081, 0.8544], ["P", "4a", 0.4128, 0.4883, 0.7745], ["O", "4a", -0.002, 0.0955, 0.2936], ["O", "4a", 0.0676, 0.249, 0.9158], ["O", "4a", 0.0786, 0.0061, 0.0462], ["O", "4a", 0.0906, 0.3107, 0.1066], ["O", "4a", 0.128, 0.4941, 0.3906], ["O", "4a", 0.1354, 0.1962, 0.4705], ["O", "4a", 0.1475, 0.2452, 0.2913], ["O", "4a", 0.1704, 0.2394, 0.8456], ["O", "4a", 0.1816, 0.4939, 0.7375], ["O", "4a", 0.1848, 0.196, 0.6598], ["O", "4a", 0.2265, 0.3253, 0.0281], ["O", "4a", 0.2346, 0.0169, 0.0819], ["O", "4a", 0.2515, 0.2501, 0.2206], ["O", "4a", 0.3232, 0.0872, 0.8413], ["O", "4a", 0.3283, 0.3861, 0.9177], ["O", "4a", 0.3392, 0.3683, 0.742], ["O", "4a", 0.3682, 0.1378, 0.0672], ["O", "4a", 0.39, 0.0755, 0.255], ["O", "4a", 0.3891, 0.3817, 0.1922], ["O", "4a", 0.4284, 0.4271, 0.3733], ["O", "4a", 0.4337, 0.1208, 0.4383], ["O", "4a", 0.4447, 0.3645, 0.5596], ["O", "4a", 0.4819, 0.1266, 0.8849], ["O", "4a", 0.4919, 0.1164, 0.7146]], "relaxed_in": "r²SCAN+U (U = 2.7 eV on Mo)", "starting_structure": "a calculated one from the Materials Project"}, "ground_state": {"method": "r²SCAN+U", "program": "dft", "energy_above_hull_meV_per_atom": 5, "band_gap_eV": 1.25, "magnetic_order": "ferromagnetic", "kind_of_order_is_decided_in_this_method": false}, "notes_on_the_results": {"notes": ["Both edges belong to the majority spin.", "The valence bands are as high at the zone-boundary point k = (1, 0, 0), to within 0.01 eV.", "HSE06 can hold up moments and open a false gap in a compound of a 4d or 5d metal that is really a metal, as many ruthenates and molybdates are.", "The remaining notes are on the crystal's structure and ground state.", "The magnetic order is undecided, since the lowest states are too close to rank with confidence. The spins lie 8.2 Å or more apart and hardly couple, so they would be paramagnetic at all but the lowest temperatures."]}, "run_times": {"this_property": ["HSE06 single point with band energies (66 atoms, 4 k-points, bands at 4 k-points, spin-polarised): 2.3 min on 32 vCPUs (AMD EPYC).", "PBEsol+U single point, 2 runs (66 atoms, 3 k-points, spin-polarised): 22 to 30 s each on 4 vCPUs (Intel Xeon 6975P-C).", "PBEsol+U search for the lowest filling of the orbitals (66 atoms, 3 k-points, spin-polarised, light settings): 8.5 min on 4 vCPUs (Intel Xeon 6975P-C).", "HSE06 single point with band energies (66 atoms, 4 k-points, bands at 4 k-points, spin-polarised): 12 min on 32 vCPUs (AMD EPYC).", "Together these used 8.4 vCPU-hours."]}}